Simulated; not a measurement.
{"material": "Sb(0001) on Ta₃N₅(011) (pseudobrookite structure)", "family": "metal films on covalent crystals", "design": {"metal": "Sb(0001)", "substrate": "Ta3N5(011)"}, "interface": "Sb(0001) on Ta₃N₅(011) (pseudobrookite structure)", "metal_structure": "α-arsenic", "model": "A clean film on a clean face, at 0 K. It is strained to a common cell with at least six of its atoms to a layer, and never to a smaller one or a multiple of that, even where the two lattices match, so it usually meets the face at many different sites. The work of adhesion is the work to part them, or twice the metal's surface energy if that is less. The contact angle follows from it by the Young–Dupré equation.", "method": "r²SCAN+rVV10 with PAW at 450 eV, in the DFT code. The learned potential PET-MAD searched for the face's reconstruction and the film's placing, and DFT relaxed the lowest that it found, with the ceramic's lower half held and the film's outer layers rigid. There is no dipole correction. Each material's crystal and surface energy, and an insulator's band edges, were calculated once beforehand, and aren't among this design's timed runs.", "check_against_measurements": {"summary": "This method failed its check. The work of adhesion was compared with published wetting, mostly read at second hand. Nearly all is of liquid drops, whose works were divided by 0.78, the median ratio of the liquids' measured tensions to the calculated surface energies. On 27 pairs, changes were 0.65 J/m² off, where 0.45 was allowed and predicting none gives 0.61, and the values were 0.7 J/m² too high on average, perhaps because the measured faces were oxidised. Changes of metal on one crystal were 0.44 off, against 0.70, and changes of crystal 0.92, against 0.36. The angle was not scored, and the height and the barrier are unchecked. Only six of the listed crystals were compared, and no film of Sb, Bi or a compound.", "properties": {}}, "warnings": ["A barrier below about 1 eV may be no barrier at all, since r²SCAN's Fermi level stops near its own conduction edge, which lies up to 0.8 eV below HSE06's."], "caution": "Some of these results are doubtful; see the notes after them.", "work_of_adhesion_J_per_m2": 0.42, "work_to_part_J_per_m2": 0.42, "work_to_part_before_sides_relax_J_per_m2": 0.55, "work_to_part_by_PET_MAD_J_per_m2": 0.28, "given_back_as_sides_relax_J_per_m2": {"film": 0.06, "ceramic": 0.07}, "contact_angle_degrees": 67, "metal_surface_energy_J_per_m2": 0.3, "ceramic_surface_energy_mean_of_both_faces_J_per_m2": 1.81, "first_layer_above_highest_ceramic_atom_angstrom": 1.77, "first_layer_to_nearest_ceramic_atom": {"Sb–N": {"least_angstrom": 2.14, "mean_angstrom": 3.13, "film_atoms": 7, "film_atoms_near_the_least": 1, "near_means_within_angstrom": 0.35}, "Sb–Ta": {"least_angstrom": 2.85, "mean_angstrom": 3.64, "film_atoms": 7, "film_atoms_near_the_least": 2, "near_means_within_angstrom": 0.35}}, "in_the_top_angstrom_of_a_cell_of_the_bare_face": "2 N and 1 Ta", "area_angstrom2": 112.2, "film_principal_strains": [0.0322, -0.0425], "angle_as_laid_between_film_shortest_in_plane_bond_and_face_shortest_repeat_degrees": 28.2, "k_mesh": [4, 2, 1], "electron_barrier_with_HSE06_edges_eV": -0.03, "ceramic_HSE06_gap_on_its_mesh_eV": 2.29, "barrier_range_over_the_middle_atoms_eV": 0.89, "barrier_definition": "The bulk's HSE06 conduction edge, lined up on the electrostatic potential at the slab's middle atoms, less the slab's r²SCAN+rVV10 Fermi level. The range is the span of those atoms' line-ups. That span is between single sites of a thin, relaxed slab, and isn't the mean's error. In 173 test designs the innermost atoms alone moved the mean by at most about 0.25 eV.", "bulk_HSE06_and_r2SCAN_edges_seconds_on_16_CPUs": 50, "crystals": ["Ta₃N₅ is indexed in Cmcm, with a = 3.869 Å, b = 10.242 Å, c = 10.269 Å, as DFT relaxed it. It started from the Crystallography Open Database's entry 1005006, which PET-MAD relaxed first.", "Sb is indexed in R-3m, with a = 4.328 Å, c = 11.344 Å, as DFT relaxed it. It started from the Crystallography Open Database's entry 9009655, which PET-MAD relaxed first."], "structure_relaxed_by_PET_MAD": {"cell_angstrom": [[-7.737, 0.0, 0.0], [-3.869, -14.504, 0.0], [0.0, 0.0, 33.701]], "elements": ["N", "N", "Ta", "Ta", "N", "N", "N", "N", "Ta", "Ta", "N", "N", "Ta", "Ta", "N", "N", "N", "N", "Ta", "Ta", "N", "N", "Ta", "Ta", "N", "N", "N", "N", "Ta", "Ta", "N", "N", "N", "N", "Ta", "Ta", "N", "N", "N", "N", "Ta", "Ta", "N", "N", "Ta", "Ta", "N", "N", "N", "N", "Ta", "Ta", "N", "N", "Ta", "Ta", "N", "N", "N", "N", "Ta", "Ta", "N", "N", "N", "N", "Ta", "Ta", "N", "N", "N", "N", "Ta", "Ta", "N", "N", "Ta", "Ta", "N", "N", "N", "N", "Ta", "Ta", "N", "N", "Ta", "Ta", "N", "N", "N", "N", "Ta", "Ta", "N", "N", "Sb", "Sb", "Sb", "Sb", "Sb", "Sb", "Sb", "Sb", "Sb", "Sb", "Sb", "Sb", "Sb", "Sb", "Sb", "Sb", "Sb", "Sb", "Sb", "Sb", "Sb", "Sb", "Sb", "Sb", "Sb", "Sb", "Sb", "Sb", "Sb", "Sb", "Sb", "Sb", "Sb", "Sb", "Sb", "Sb", "Sb", "Sb", "Sb", "Sb", "Sb", "Sb"], "positions_angstrom": [[-3.87, -14.018, 5.5], [-7.739, -14.018, 5.5], [-5.804, -14.199, 6.056], [-9.673, -14.199, 6.056], [-7.738, -7.69, 6.424], [-3.87, -7.69, 6.424], [-5.804, -5.202, 6.699], [-1.935, -5.202, 6.699], [-7.738, -5.912, 7.091], [-3.869, -5.912, 7.091], [-5.804, -1.407, 6.981], [-1.935, -1.407, 6.981], [-5.804, -3.302, 7.47], [-1.935, -3.302, 7.47], [-7.738, -10.848, 7.608], [-3.87, -10.848, 7.608], [-7.738, -3.711, 7.864], [-3.869, -3.711, 7.864], [-5.804, -11.228, 8.118], [-9.673, -11.228, 8.118], [-5.804, -13.342, 7.839], [-9.673, -13.342, 7.839], [-7.738, -8.68, 8.02], [-3.87, -8.68, 8.02], [-5.804, -9.166, 8.497], [-9.672, -9.166, 8.497], [-7.738, -6.722, 8.84], [-3.869, -6.722, 8.84], [-5.804, -0.456, 8.973], [-1.935, -0.456, 8.973], [-5.804, -2.672, 9.39], [-1.935, -2.672, 9.39], [-7.738, -0.794, 9.492], [-3.869, -0.794, 9.492], [-7.738, -3.066, 9.862], [-3.869, -3.066, 9.862], [-5.804, -11.399, 10.029], [-9.673, -11.399, 10.029], [-7.738, -8.938, 10.435], [-3.869, -8.938, 10.435], [-5.803, -9.448, 10.703], [-9.672, -9.448, 10.703], [-7.737, -4.803, 10.712], [-3.869, -4.803, 10.712], [-7.737, -6.84, 10.85], [-3.869, -6.84, 10.85], [-5.803, -14.38, 11.139], [-9.672, -14.38, 11.139], [-5.803, -7.319, 11.331], [-9.672, -7.319, 11.331], [-7.74, -0.326, 11.67], [-3.868, -0.325, 11.653], [-7.745, -2.381, 11.794], [-3.854, -2.379, 11.791], [-5.806, -12.309, 11.81], [-9.676, -12.313, 11.806], [-7.74, -12.765, 12.085], [-3.872, -12.763, 12.08], [-5.805, -10.33, 12.469], [-9.671, -10.335, 12.463], [-7.744, -4.114, 12.612], [-3.861, -4.114, 12.61], [-7.733, -6.408, 12.998], [-3.872, -6.4, 12.991], [-5.802, -4.451, 13.086], [-1.934, -4.474, 13.107], [-5.797, -6.729, 13.512], [-1.934, -6.715, 13.487], [-7.744, -0.464, 13.678], [-3.86, -0.459, 13.663], [-5.809, -12.55, 14.043], [-9.678, -12.555, 14.033], [-7.746, -12.995, 14.529], [-3.874, -12.993, 14.537], [-5.774, -8.36, 14.659], [-9.696, -8.368, 14.624], [-5.808, -10.492, 14.377], [-9.679, -10.497, 14.371], [-7.746, -3.452, 14.646], [-3.863, -3.452, 14.639], [-7.744, -10.853, 14.93], [-3.872, -10.851, 14.93], [-5.811, -3.863, 15.006], [-1.94, -3.853, 15.046], [-5.79, -5.798, 15.463], [-1.921, -5.798, 15.48], [-7.733, -1.288, 15.425], [-3.868, -1.308, 15.385], [-5.787, -1.977, 15.783], [-1.936, -1.966, 15.826], [-7.774, -14.018, 16.12], [-3.874, -14.001, 16.125], [-5.863, -7.48, 16.412], [-9.604, -7.488, 16.363], [-7.741, -7.691, 16.857], [-3.883, -7.701, 17.117], [-10.399, -3.704, 18.897], [-6.638, -1.576, 18.888], [-10.355, 0.523, 18.674], [-10.752, -7.82, 19.05], [-14.213, -5.742, 19.099], [-10.429, -11.997, 18.778], [-14.229, -9.846, 18.947], [-7.899, -3.621, 20.479], [-11.713, -1.509, 20.256], [-7.898, 0.51, 20.386], [-7.624, -7.836, 20.632], [-11.76, -5.604, 20.602], [-15.629, -12.016, 20.293], [-11.785, -10.082, 20.486], [-13.21, -3.665, 22.909], [-9.341, -1.593, 22.909], [-5.473, 0.478, 22.909], [-13.21, -7.809, 22.909], [-9.341, -5.737, 22.909], [-13.21, -11.953, 22.909], [-9.341, -9.881, 22.909], [-10.631, -3.665, 24.42], [-6.762, -1.594, 24.42], [-10.631, 0.478, 24.42], [-10.631, -7.809, 24.42], [-14.499, -5.737, 24.42], [-10.631, -11.953, 24.42], [-14.499, -9.881, 24.42], [-8.052, -3.665, 26.691], [-11.92, -1.594, 26.691], [-8.052, 0.478, 26.691], [-8.052, -7.809, 26.691], [-11.92, -5.737, 26.691], [-15.789, -11.953, 26.691], [-11.92, -9.881, 26.691], [-13.21, -3.665, 28.201], [-9.341, -1.593, 28.201], [-5.473, 0.478, 28.201], [-13.21, -7.809, 28.201], [-9.341, -5.737, 28.201], [-13.21, -11.953, 28.201], [-9.341, -9.881, 28.201]]}, "structure_relaxed_by_DFT": {"cell_angstrom": [[-7.737, 0.0, 0.0], [-3.869, -14.504, 0.0], [0.0, 0.0, 33.701]], "elements": ["N", "N", "Ta", "Ta", "N", "N", "N", "N", "Ta", "Ta", "N", "N", "Ta", "Ta", "N", "N", "N", "N", "Ta", "Ta", "N", "N", "Ta", "Ta", "N", "N", "N", "N", "Ta", "Ta", "N", "N", "N", "N", "Ta", "Ta", "N", "N", "N", "N", "Ta", "Ta", "N", "N", "Ta", "Ta", "N", "N", "N", "N", "Ta", "Ta", "N", "N", "Ta", "Ta", "N", "N", "N", "N", "Ta", "Ta", "N", "N", "N", "N", "Ta", "Ta", "N", "N", "N", "N", "Ta", "Ta", "N", "N", "Ta", "Ta", "N", "N", "N", "N", "Ta", "Ta", "N", "N", "Ta", "Ta", "N", "N", "N", "N", "Ta", "Ta", "N", "N", "Sb", "Sb", "Sb", "Sb", "Sb", "Sb", "Sb", "Sb", "Sb", "Sb", "Sb", "Sb", "Sb", "Sb", "Sb", "Sb", "Sb", "Sb", "Sb", "Sb", "Sb", "Sb", "Sb", "Sb", "Sb", "Sb", "Sb", "Sb", "Sb", "Sb", "Sb", "Sb", "Sb", "Sb", "Sb", "Sb", "Sb", "Sb", "Sb", "Sb", "Sb", "Sb"], "positions_angstrom": [[-3.87, -14.018, 5.5], [-7.739, -14.018, 5.5], [-5.804, -14.199, 6.056], [-9.673, -14.199, 6.056], [-7.738, -7.69, 6.424], [-3.87, -7.69, 6.424], [-5.804, -5.202, 6.699], [-1.935, -5.202, 6.699], [-7.738, -5.912, 7.091], [-3.869, -5.912, 7.091], [-5.804, -1.407, 6.981], [-1.935, -1.407, 6.981], [-5.804, -3.302, 7.47], [-1.935, -3.302, 7.47], [-7.738, -10.848, 7.608], [-3.87, -10.848, 7.608], [-7.738, -3.711, 7.864], [-3.869, -3.711, 7.864], [-5.804, -11.228, 8.118], [-9.673, -11.228, 8.118], [-5.804, -13.342, 7.839], [-9.673, -13.342, 7.839], [-7.738, -8.68, 8.02], [-3.87, -8.68, 8.02], [-5.804, -9.166, 8.497], [-9.672, -9.166, 8.497], [-7.738, -6.722, 8.84], [-3.869, -6.722, 8.84], [-5.804, -0.456, 8.973], [-1.935, -0.456, 8.973], [-5.804, -2.672, 9.39], [-1.935, -2.672, 9.39], [-7.738, -0.794, 9.492], [-3.869, -0.794, 9.492], [-7.738, -3.066, 9.862], [-3.869, -3.066, 9.862], [-5.804, -11.399, 10.029], [-9.673, -11.399, 10.029], [-7.738, -8.938, 10.435], [-3.869, -8.938, 10.435], [-5.803, -9.448, 10.703], [-9.672, -9.448, 10.703], [-7.737, -4.803, 10.712], [-3.869, -4.803, 10.712], [-7.737, -6.84, 10.85], [-3.869, -6.84, 10.85], [-5.803, -14.38, 11.139], [-9.672, -14.38, 11.139], [-5.803, -7.319, 11.331], [-9.672, -7.319, 11.331], [-7.741, -0.343, 11.668], [-3.867, -0.342, 11.655], [-7.757, -2.385, 11.793], [-3.852, -2.383, 11.79], [-5.807, -12.311, 11.805], [-9.677, -12.319, 11.799], [-7.741, -12.773, 12.095], [-3.875, -12.774, 12.091], [-5.806, -10.32, 12.449], [-9.675, -10.329, 12.44], [-7.754, -4.127, 12.619], [-3.857, -4.126, 12.616], [-7.737, -6.401, 12.979], [-3.875, -6.394, 12.974], [-5.805, -4.492, 13.085], [-1.936, -4.524, 13.132], [-5.804, -6.734, 13.486], [-1.942, -6.727, 13.455], [-7.748, -0.47, 13.671], [-3.861, -0.464, 13.652], [-5.814, -12.544, 13.996], [-9.683, -12.553, 13.985], [-7.753, -13.001, 14.48], [-3.882, -13.007, 14.485], [-5.798, -8.364, 14.623], [-9.723, -8.378, 14.578], [-5.81, -10.459, 14.352], [-9.683, -10.47, 14.34], [-7.748, -3.483, 14.659], [-3.86, -3.479, 14.644], [-7.752, -10.859, 14.874], [-3.879, -10.861, 14.871], [-5.808, -3.889, 14.994], [-1.944, -3.878, 15.074], [-5.813, -5.805, 15.453], [-1.938, -5.814, 15.492], [-7.734, -1.278, 15.42], [-3.871, -1.292, 15.375], [-5.786, -1.97, 15.732], [-1.933, -1.948, 15.793], [-7.78, -14.008, 16.084], [-3.88, -13.99, 16.095], [-5.903, -7.489, 16.403], [-9.655, -7.515, 16.347], [-7.797, -7.737, 16.828], [-3.97, -7.754, 17.083], [-10.363, -3.76, 18.757], [-6.606, -1.592, 18.822], [-10.285, 0.527, 18.685], [-10.7, -7.86, 18.972], [-14.186, -5.802, 19.045], [-10.364, -12.012, 18.786], [-14.201, -9.893, 18.899], [-7.863, -3.657, 20.382], [-11.66, -1.572, 20.164], [-7.833, 0.474, 20.383], [-7.656, -7.888, 20.544], [-11.691, -5.648, 20.496], [-15.564, -12.027, 20.308], [-11.732, -10.085, 20.442], [-13.153, -3.69, 22.756], [-9.284, -1.618, 22.756], [-5.416, 0.454, 22.756], [-13.153, -7.834, 22.756], [-9.284, -5.762, 22.756], [-13.153, -11.978, 22.756], [-9.284, -9.906, 22.756], [-10.574, -3.69, 24.266], [-6.705, -1.618, 24.266], [-10.574, 0.454, 24.266], [-10.574, -7.834, 24.266], [-14.442, -5.762, 24.266], [-10.574, -11.978, 24.266], [-14.442, -9.906, 24.266], [-7.995, -3.69, 26.537], [-11.863, -1.618, 26.537], [-7.995, 0.454, 26.537], [-7.995, -7.834, 26.537], [-11.863, -5.762, 26.537], [-15.732, -11.978, 26.537], [-11.863, -9.906, 26.537], [-13.153, -3.69, 28.047], [-9.284, -1.618, 28.047], [-5.416, 0.454, 28.047], [-13.153, -7.834, 28.047], [-9.284, -5.762, 28.047], [-13.153, -11.978, 28.047], [-9.284, -9.906, 28.047]]}, "notes_on_the_results": {"known_limit": "The size of a negative barrier is unsure. Such a value says only that this method finds no barrier, with r²SCAN+rVV10's Fermi level above even HSE06's bulk conduction edge. Electrons can then enter the ceramic and bend its bands over 1 to 3 nm, so the value depends on the depth at which it's read, which here is the middle of a thin slab. On TiO₂ and titanates, and less so on NaTaO₃ and WO₃, a negative value may come more from the line-up than from bending, as it depends on which atoms place the edge. Which atoms place the edge correctly wasn't established."}, "run_times": ["search of a film's placings with PET-MAD (138 atoms): 134 s on 16 vCPUs (AMD EPYC).", "r²SCAN+rVV10 relaxation of a slab, 5 runs (42 to 138 atoms): 37 to 443 s each on 16 vCPUs (AMD EPYC, Intel Xeon).", "r²SCAN+rVV10 levels of a slab (138 atoms): 144 s on 16 vCPUs (AMD EPYC)."]}